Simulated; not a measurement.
{"formula": "Ti2PdAu", "space_group": "P4/mmm", "property": "relaxed structure and formation energy", "method": {"name": "r²SCAN", "program": "our DFT code", "known_error": "On alloys and other crystals with few anions or none in our tests, it missed measured formation enthalpies by 0.05 eV per atom and volumes by 1.5% on average. Its competing phases and elements may have used any of our builds. Put on one zero, their energies agreed within 0.13 meV per atom in nine of ten, but about one magnetic run in fifty ended in another state."}, "notes": ["A learned potential took the relaxation's first steps, and DFT finished it. No distortion of lower symmetry was looked for, except any that an order of spins or orbitals brings, so the crystal may be unstable against one.", "The values with spin–orbit coupling rest on a further run, with no atom moved and the spins started along c. All the others leave it out. In our tests on six compounds, our DFT code and VASP differed by 0.01 eV per atom on average in the coupling's effect on the formation energy.", "The hull is built from a list of measured and predicted phases of these elements, in the same method. Most of those were relaxed by a learned potential and then loosely by DFT, which in a few left the potential's cell as it was.", "In our tests the cohesive energies of 22 transition metals missed by 0.4 eV per atom on average, and a compound carries its elements' errors in proportion.", "The states at the Fermi level are averaged over about 0.1 eV.", "The formation energy is relative to ω-Ti (lower in r²SCAN than its usual form), fcc Pd (ferromagnetic in r²SCAN, unlike the real metal; the moments lower that metal by about 10 meV per Pd atom) and fcc Au.", "Our list of phases has no other structure of this formula, so none was compared.", "r²SCAN can give a metal moments that are too large, or that the real one lacks, and can choose the wrong order."], "structure": {"cell": {"a": 2.867, "c": 7.861}, "sites": [["Ti", "2g", 0, 0, 0.2422], ["Pd", "1c", 0.5, 0.5, 0], ["Au", "1d", 0.5, 0.5, 0.5]], "relaxed_in": "r²SCAN", "before_relaxation": {"source": "a calculated one from the Alexandria database", "space_group": "P4/mmm", "cell": {"a": 2.881, "c": 7.883}, "sites": [["Ti", "2g", 0, 0, 0.2424], ["Pd", "1c", 0.5, 0.5, 0], ["Au", "1d", 0.5, 0.5, 0.5]]}}, "values": {"formation_energy_eV_per_atom": -0.478, "energy_above_hull_meV_per_atom": 60, "cohesive_energy_eV_per_atom": 4.7, "band_gap_eV": 0.0, "states_at_fermi_level_per_eV_per_atom": 0.81, "unenhanced_sommerfeld_coefficient_mJ_per_K2_per_mol_of_atoms": 1.91, "density_g_per_cm3": 10.26, "volume_Å3_per_atom": 16.15, "magnetic_order": "antiferromagnetic", "kind_of_order_is_decided_in_this_method": true, "net_moment_μB_per_formula_unit": 0.0, "formation_energy_with_spin_orbit_eV_per_atom": -0.498, "band_gap_with_spin_orbit_eV": 0.0, "states_at_fermi_level_with_spin_orbit_per_eV_per_atom": 0.8, "dimensions_of_bonding": 3, "is_polar": false, "nearest_neighbours_Å": {"Ti–Pd": 2.78, "Ti–Au": 2.87}, "neighbours": {"Ti": "4 Pd at 2.78 Å, 4 Au at 2.87 Å and 4 Ti at 2.87 Å [cuboctahedron]", "Pd": "8 Ti at 2.78 Å and 4 Pd at 2.87 Å [cuboctahedron]", "Au": "8 Ti at 2.87 Å and 4 Au at 2.87 Å [cuboctahedron]"}, "shortest_distances_of_other_pairs_Å": {"Pd–Au": 3.93}, "lowest_mixture_of_other_formulas": [{"formula": "Ti3Au", "space_group": "Pm-3n", "share_of_atoms": 0.4, "formation_energy_eV_per_atom": -0.387, "structure_is_from": "the Materials Project"}, {"formula": "TiPdAu", "space_group": "I4mm", "share_of_atoms": 0.3, "formation_energy_eV_per_atom": -0.63, "structure_is_from": "Alexandria"}, {"formula": "Ti2Pd3Au", "space_group": "P4mm", "share_of_atoms": 0.3, "formation_energy_eV_per_atom": -0.646, "structure_is_by_analogy": true}], "energy_above_that_mixture_meV_per_atom": 60}, "run_times": {"relaxation_and_ground_state": ["The learned potential PET-MAD, first guess at the structure, which DFT may not use (4 atoms): 22 s on 4 vCPUs (AMD EPYC).", "Our DFT code, r²SCAN single point, 12 runs: from 7 s (4 atoms, 128 k-points, spin-polarised) to 34 s (8 atoms, 288 k-points, spin-polarised, light settings) on 4 vCPUs (Intel Xeon), summing to 4.0 min.", "Our DFT code, r²SCAN single point, 2 runs (16 atoms, spin-polarised): 14 s (180 k-points, light settings) and 95 s (768 k-points) on 16 vCPUs (Intel Xeon).", "Our DFT code, r²SCAN relaxation (4 atoms, 588 k-points, spin-polarised, 6 steps): 25 s on 4 vCPUs (Intel Xeon).", "Our DFT code, r²SCAN relaxation, 4 runs (spin-polarised, 5 steps): from 31 s (4 atoms, 3,072 k-points) to 3.1 min (16 atoms, 768 k-points) on 16 vCPUs (Intel Xeon), summing to 5.3 min.", "Our DFT code, r²SCAN single point, 4 runs (8 atoms, spin-polarised, light settings): from 33 s (243 k-points) to 60 s (288 k-points) on 4 vCPUs (Intel Xeon), summing to 3.2 min.", "Our DFT code, r²SCAN single point with band energies (4 atoms, 3,072 k-points, bands at 288 k-points, spin-polarised): 32 s on 16 vCPUs (Intel Xeon).", "Our DFT code, r²SCAN single point with density of states (4 atoms, 2,000 k-points, spin-polarised): 56 s on 4 vCPUs (Intel Xeon).", "Our DFT code, r²SCAN+SOC single point with density of states (4 atoms, 2,000 k-points): 75 s on 16 vCPUs (Intel Xeon).", "Together these used 3.0 vCPU-hours."]}}